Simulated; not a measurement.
{"step": "Ru(C2H4)Cl(CO)3* → RuCl(CO)3* + C2H4*", "face": "Ru(0001)", "about": "Part of a network of reactions for the thermal atomic layer deposition of Ru on itself. The slab was cut from the crystal at rev-vdW-DF2's lattice (a = 2.711, c = 4.276 Å), and is 6.4 Å thick, with its lowest 50% of atoms held. In rev-vdW-DF2's tests of this slab with Cl, CO and an adatom, a finer k-mesh than the energies' moved an energy of adsorption by up to 0.01 eV (0.5%), a wider cell (where the site was the same) by 0.01 eV (0.6%), and more held layers by 0.07 eV (3.3%), where the percentages are of those energies' mean size.", "method": "Plane-wave PAW DFT in our DFT code. rev-vdW-DF2 made the structures and vibrations, from starts that learned potentials proposed, and r²SCAN+rVV10, optB88-vdW and RPBE are single points on those structures. optB88-vdW is close kin to rev-vdW-DF2, so their agreement shows little, and RPBE has no dispersion, so it binds large fragments too weakly. A star marks what is adsorbed. Each fragment is alone in its cell on a clean face, where a film that grows is crowded and rough. Energies are electronic, with no zero-point energy unless they say so. The slab is Ru100, with its lowest 50 atoms held, in a cell of 1.59 nm² by 25 Å, with a dipole correction. Its k-mesh is 2×2 shifted for structures and 3×3 shifted for energies, which are extrapolated from a Gaussian smearing of 0.2 eV. Each energy had a search for lower electronic states. rev-vdW-DF2's also tested for a magnet, and the other methods have spin only where it found one. Wavenumbers are with the slab held still, so by the reduced mass the stretch of a bond to one of its atoms is too low, by up to about half where that atom is much the lighter. Reactants and products are each at their lowest found, and apart, from runs that aren't among those timed here. Atoms count as bonded within 1.22 times the sum of their covalent radii plus 0.1 Å, and hollows of different stacking aren't told apart.", "search": "The learned potential PET-MAD began 64 scans, and refined the lowest, which it also tried at 24 other places. Another learned potential climbed from 32 copies of the lowest tops. DFT tried 3 of the lowest paths, and a lower one may exist. Moves between sites and conformers are taken to be faster than the step. One calculator jumped between all these structures, which is the likely cause of any warning on its trajectory's energy.", "known_errors": ["Against 15 barriers of small molecules on Ru, Rh, Ir and NiAl, derived from measurements (three are those of functionals that match molecular beams, one of them RPBE), the mean absolute error was 0.41 eV (46% of the mean size) in rev-vdW-DF2, 0.50 (55%) in r²SCAN+rVV10, 0.35 (39%) in optB88-vdW and 0.16 (18%) in RPBE. On average rev-vdW-DF2 put the 7 from the gas 0.56 eV (77%) too low, the 5 splittings on the surface 0.29 eV (31%) too low and the 3 recombinations 0.28 eV (22%) too high. In rev-vdW-DF2, 29 differences between them of over 0.2 eV (0.87 on average) were 58% off, and 86% had the right sign. So rev-vdW-DF2 missed our pass mark (0.2 eV and 25%, with differences under 50% off and 85% right in sign). RPBE met it. Trends between faces are barely tested. No measured case had a halogen, a precursor or a large ligand, or was on Mo or a silicide.", "In all 26 whole reactions that were checked against tabulated enthalpies (of metal halides, carbonyls and RuO₄), all four methods put the way from the gaseous precursor to the film too far uphill, by a mean 1.6 to 1.9 eV a molecule (47% to 57% of the mean size). Their spread doesn't show this error, and how it's shared among the steps is unknown.", "A random 162 steps were searched again on PET-MAD alone, about three times as hard and from another seed. In rev-vdW-DF2 its top was over 0.1 eV lower (about 14% of a typical barrier) in 24, and that much higher in 11. Only 10 of the lower ones were converged saddles that lead to the products, and those were at most 0.5 eV lower.", "As a test of the program alone, VASP made r²SCAN+rVV10 single points on the same structures for 1099 steps of smaller fragments without spin. Its barriers differed from our DFT code's by a mean 0.004 eV (0.6% of their mean size), and by at most 0.03."], "outcome": "On the lowest proposed path DFT couldn't converge this step's saddle, so the barrier is only an estimate, which may be too high or too low. The top is no stationary point: DFT relaxed it with its reacting coordinates held where PET-MAD's path was highest, and with springs on any other bond within the adsorbate that was about to part. ", "reaction_energy_eV": {"rev-vdW-DF2": -0.53, "r²SCAN+rVV10": -0.62, "optB88-vdW": -0.4, "RPBE": -0.38, "range": "0.24 eV, 50% of their mean size (0.22 eV without RPBE)", "signs": "agree"}, "in_rev-vdW-DF2": {"apart": {"Ru(C2H4)Cl(CO)3*": "Ru to 3 Ru; C to 2 Ru; O to 1 Ru; C to 3 Ru; C to 1 Ru; Cl to 1 Ru", "RuCl(CO)3*": "Ru to 3 Ru; C to 1 Ru (×2); C to 3 Ru; Cl to 1 Ru", "C2H4*": "C to 2 Ru (×2); H to 1 Ru (×2)"}, "at_the_top": {"bonds_to_the_slab_Å": {"Ru1–Ru(s)": [2.54, 2.65, 2.7], "C8–Ru(s)": [2.04, 2.49], "O9–Ru(s)": [2.29], "C10–Ru(s)": [2.02, 2.11, 2.14], "C12–Ru(s)": [2.04], "Cl14–Ru(s)": [2.44]}, "own_bonds_Å": {"C2–C5": 1.33, "Ru1–C8": 1.95, "C8–O9": 1.23, "Ru1–O11": 2.22, "C10–O11": 1.25, "Ru1–C12": 2.05, "C12–O13": 1.18, "Ru1–Cl14": 2.5}, "bader_charge_e": -1.32, "bader_charges_e": {"Ru1": 0.66, "C2": -0.04, "C5": -0.04, "C8": 0.57, "O9": -1.09, "C10": 0.41, "O11": -1.07, "C12": 0.74, "O13": -1.08, "Cl14": -0.47}, "work_function_eV": {"clean": 5.29, "with_it": 5.44}, "d_band_centre_of_the_bonded_atoms_when_clean_eV": -1.46, "largest_move_of_a_slab_atom_Å": 0.15, "wavenumbers_cm-1": "19 43 64 69 72 93 98 104 125 137 156 172 185 196 206 229 244 277 279 362 368 379 391 407 457 473 522 810 938 940 1023 1204 1331 1412 1420 1515 1622 1785 3027 3041 3102 3129"}}, "notes": ["Whatever has over nine atoms other than H is in a wider cell than the rest. Each energy is taken against its own cell's clean slab."], "doubts": ["Some of these results are doubtful; see the notes after them."], "notes_on_the_results": {"doubts": ["Ru(C2H4)Cl(CO)3* has a ligand that touches its Ru only by another atom than the usual C, which is 2.75 Å away.", "RuCl(CO)3* has a ligand that touches its Ru only by another atom than the usual C, which is 2.65 Å away."]}, "run_times": ["a search for a fragment's poses with the learned potential PET-MAD (114 atoms): 998 s on 16 vCPUs (AMD EPYC).", "a search for a step's saddles with the learned potential PET-MAD (114 atoms): 4,451 s on 16 vCPUs (AMD EPYC).", "rev-vdW-DF2 search for a saddle and its ends in our DFT code, with the learned potential PET-MAD choosing the steps (114 atoms): 4,710 s on 16 vCPUs (Intel Xeon).", "rev-vdW-DF2 relaxation of a slab in our DFT code (100 atoms): 82 s on 16 vCPUs (AMD EPYC).", "rev-vdW-DF2 single point on a slab in our DFT code, with a search for lower electronic states, 3 runs (100 to 114 atoms): 47 to 1,990 s each on 16 vCPUs (AMD EPYC, Intel Xeon).", "r²SCAN+rVV10 single point on a slab in our DFT code, with a search for lower electronic states, 2 runs (100 to 114 atoms): 266 to 431 s each on 16 vCPUs (AMD EPYC).", "optB88-vdW single point on a slab in our DFT code, with a search for lower electronic states, 2 runs (100 to 114 atoms): 78 to 142 s each on 16 vCPUs (AMD EPYC).", "RPBE single point on a slab in our DFT code, with a search for lower electronic states, 2 runs (100 to 114 atoms): 54 to 106 s each on 16 vCPUs (AMD EPYC).", "searches for saddles and their ends with a learned potential, and not DFT (114 atoms): 21 s on one shared H100.", "rev-vdW-DF2 force constants of an adsorbate by finite differences in our DFT code, 3 runs (114 atoms): 1,002 to 3,917 s each on 16 vCPUs (AMD EPYC, Intel Xeon)."]}